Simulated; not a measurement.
{"formula": "ZrF4", "space_group": "P2_1/c", "property": "point defect", "of": {"defect": "interstitial Zr"}, "method": {"name": "DD-RSH-CAM supercell at one k-point, with the atoms held where r²SCAN left them after a search in PBEsol, and corrected for its size", "program": "VASP 6.6.1, with our DFT code for the band gap and the permittivities, and pydefect 0.10.1 for the correction", "known_error": "This sort of defect wasn't checked systematically, but donors' levels deeper than 0.1 eV were 0.4 eV from measured ones on average, and anion vacancies' 0.2 eV."}, "notes": ["Charges from +4 to +2 were calculated, in a supercell of 80 atoms whose images lie 10.1 Å apart. There, at one mean-value k-point, away from Γ, VASP relaxed ten defect structures with PBEsol, and then, with r²SCAN, the best at each charge that the defect held. A relaxation stops, often at its first step in the second functional, once it is predicted to gain under 4 meV more in the first or 8 meV in the second, and that gain is counted. One that runs out of steps may have up to 50 meV left. The size correction (after Kumagai and Oba) uses a static permittivity of 8.7 to 12.4 by axis.", "Where Zr has a partly filled d or f shell, its levels are less sure, since its structures and spins come from semilocal functionals, and a hybrid too can misplace such a shell.", "Each charge's spin was chosen at a k-point that splits degenerate levels, and in PBEsol unless another came close there, so a higher one may be the true one. Only its likeliest places were calculated, so a lower one may have been missed. Only the nearest neighbours are listed, so longer bonds may be left out.", "The remaining notes are on the crystal's structure and ground state.", "The measured crystal that matches it was made under high pressure, and may be only metastable at normal pressure.", "The gap of a halide in r²SCAN is typically 25 to 35% too narrow, by our tests."], "caution": "Some of these results are doubtful; see the notes after them.", "values": {"host_band_gap_eV": 11.18, "stable_charges": null, "transition_levels": [{"charges": "+4/+3", "above_valence_band_eV": 8.27, "below_conduction_band_eV": 2.92}, {"charges": "+3/+2", "above_valence_band_eV": 8.3, "below_conduction_band_eV": 2.88}, {"charges": "+2/+1", "above_valence_band_eV": null, "below_conduction_band_eV": null}, {"charges": "+1/0", "above_valence_band_eV": null, "below_conduction_band_eV": null}]}, "structure": {"cell": {"a": 5.589, "b": 5.602, "c": 7.98, "beta": 105.91}, "sites": [["Zr", "4e", 0.2117, 0.1666, 0.1698], ["F", "4e", 0.0053, 0.0399, 0.7086], ["F", "4e", 0.1414, 0.6578, 0.5213], ["F", "4e", 0.3131, 0.2405, 0.4522], ["F", "4e", 0.4827, 0.0423, 0.7348]], "relaxed_in": "r²SCAN", "starting_structure": "a measured one from the Crystallography Open Database"}, "ground_state": {"method": "r²SCAN", "program": "our DFT code", "energy_above_hull_meV_per_atom": 0, "magnetic_order": "none"}, "notes_on_the_results": {"notes": ["VASP then ran DD-RSH-CAM on three of the defect's structures and on the perfect cell, with the atoms held. Those are the states that were stable in r²SCAN or might become so, with any other spin that lay lowest in PBEsol but that neither of the two could hold, and the hybrid hasn't tested any other charge. The valence-band top is the perfect cell's highest level, moved by r²SCAN's step from its k-point to the true top, and the gap of 11.2 eV is DD-RSH-CAM's by our DFT code. DD-RSH-CAM's share of exact exchange falls from 100% at short range to 37% at long range, which is the inverse of the crystal's electronic permittivity, and is half way between at 0.3 Å. Where a band edge is made of d levels whose shell isn't full, DD-RSH-CAM's gap can be far too wide: by 1 to 3 eV in the monoxides from MnO to NiO (Liu et al., 2020, J. Phys.: Condens. Matter 32, 015502). In our tests it is 0.7 eV too wide in TiO₂, whose shell is empty, and in LiCoO₂, whose cobalt has no moment, it is 6.5 eV where HSE06 gives 4.2.", "The study in r²SCAN has these doubts. Whether a charge more negative than +2 is stable isn't known, since that turns on an energy that this method can't give. The hybrid ran only on its structures, so a level beside a charge of +1 and 0 isn't settled here either.", "As the Fermi level rises through the gap, the defect's charge seems to go from +4 to +3, then +2, then +1, then 0. (+4/+3) lies 8.27 eV above the valence-band top and 2.92 eV below the conduction-band bottom. (+3/+2) lies 8.30 eV above the valence-band top and 2.88 eV below the conduction-band bottom. (+2/+1) isn't settled: at a charge of +1, its electron might trap itself in so polar a crystal, and no distortion that would trap it was calculated. (+1/0) isn't settled: at a charge of +1, its electron might trap itself in so polar a crystal, and no distortion that would trap it was calculated. It isn't known whether the defect can turn negative.", "Counting from the valence-band top, the study from r²SCAN's energies, in HSE06's gap of 7.8 eV, has (+4/+2) at 5.68 eV; (+2/+1) not settled; (+1/0) not settled. That puts (+4/+2) 2.16 eV below HSE06's conduction-band bottom. Not all of that study's levels are settled.", "At a charge of +4, it has 8 F at 1.98 to 2.28 Å, and one F atom has moved 0.8 Å towards it. At a charge of +3, with one unpaired electron and 70% of the atoms' spin on one Zr, it has 8 F at 2.03 to 2.36 Å. At a charge of +2, it has 8 F at 2.15 to 2.27 Å.", "At a charge of +4, DD-RSH-CAM leaves a force of 0.9 eV/Å, net of any in the perfect cell, on an atom, so that state might gain up to some tenths of an eV by relaxing.", "The charge +3 is stable by only 0.02 eV, which is within this method's error, so it may not be stable at all."]}, "run_times": {"this_property": ["Our DFT code, r²SCAN DFPT permittivity and Born charges with their ground state (20 atoms, 40 k-points, further k-points of its own for the field's response): 12 s on 16 vCPUs (AMD EPYC).", "Our DFT code, RPA@r²SCAN dielectric matrix at one q-point with its ground state (20 atoms, 2 k-points, 1,002 empty bands, 150 eV screening cutoff): 19 s on 16 vCPUs (AMD EPYC).", "Our DFT code, DD-RSH-CAM single point (20 atoms, 24 k-points): 44 s on 16 vCPUs (AMD EPYC).", "Our DFT code, DD-RSH-CAM's screened stand-in single point with band energies (20 atoms, 24 k-points, bands at 4 k-points): 97 s on 16 vCPUs (AMD EPYC).", "Our DFT code, r²SCAN single point (20 atoms, 40 k-points): 8 s on 4 vCPUs (AMD EPYC).", "Our DFT code, HSE06 single point with band energies (20 atoms, 24 k-points, bands at 4 k-points): 82 s on 16 vCPUs (AMD EPYC).", "Our DFT code, r²SCAN single point with band energies (20 atoms, 90 k-points, bands at 4 k-points): 16 s on 4 vCPUs (AMD EPYC).", "Our DFT code, r²SCAN DFPT Γ-point phonons, permittivity and Born charges with their ground state (20 atoms, 40 k-points, further k-points of its own for the field's response): 41 s on 16 vCPUs (AMD EPYC).", "pydefect, finite-size charge corrections, 16 runs: 2 to 3 s each on 4 vCPUs (AMD EPYC), summing to 37 s.", "Its runs, timed or not, include those on the perfect crystal, and the semilocal search for the defect's structures."]}}